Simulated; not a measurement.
{"formula": "TlIn2NpI6", "space_group": "R3", "property": "effective masses", "method": {"name": "r²SCAN+rVV10 without spin–orbit coupling or phonons, as the bare bands' conductivity masses, averaged over each edge's carriers at 300 K", "program": "The DFT code and BoltzTraP2 26.3.1", "known_error": "We have no test on magnets or on bands as narrow as its electrons', whose masses depend strongly on the functional, and whose real carriers often hop as small polarons."}, "notes": ["A carrier's mass is the harmonic mean over directions.", "The distance to the next band is the least at one k-point, among the states within 0.1 eV of the edge.", "A density-of-states mass is that of one band with both spins which would hold as many carriers.", "The moments are held in their order, which a real crystal may have lost at 300 K. Another order, even of nearly the same energy, can halve or double a heavy mass.", "Values are capped at 50 mₑ. A heavier mass is only rough, and the interpolation's noise can make it far too light.", "In reality an actinide's 5f bands are much changed by spin–orbit coupling and by correlation, which are left out, so the figures for any edge that is made of them are only a rough guide.", "Coordinates of k are in the reciprocal axes of the conventional cell.", "The remaining notes are on the crystal's structure and ground state.", "A partly filled 5f shell has several states in r²SCAN, and a calculation can end in one that is up to 0.1 eV per atom above the lowest, with another gap and another ranking of the magnetic orders.", "The ground state's moments on neptunium are the spins alone, without the orbital moments that spin–orbit coupling brings. The real moments on neptunium, and their order, may be quite different, or they may vanish.", "r²SCAN puts the filled 5f levels of neptunium too high and the empty ones too low, so the real gap may be much wider than r²SCAN's, as it was by 1.5 to 2 eV in our tests of three dioxides.", "r²SCAN+rVV10 can choose the wrong magnetic order, or give one to a crystal that really has none."], "caution": "Some of these results are doubtful; see the notes after them.", "values": {"electron_mass_mₑ": "over 50", "electron_masses_by_direction_mₑ": {"in the ab plane": "over 50", "along c": "over 50"}, "electron_density_of_states_mass_mₑ": 18, "effective_density_of_conduction_states_at_300_K_per_cm3": 1.9e+21, "conduction_bottom_at": "zone-boundary point k = (0, 0, 1.5)", "distance_to_the_next_conduction_band_of_its_spin_eV": 0.04, "distance_to_the_conduction_bottom_of_the_other_spin_eV": 0.76, "hole_mass_mₑ": 2.4, "hole_masses_by_direction_mₑ": {"in the ab plane": 1.7, "along c": 11}, "hole_density_of_states_mass_mₑ": 1.9, "effective_density_of_valence_states_at_300_K_per_cm3": 6.6e+19, "valence_top_at": "near k = (0, 0, 0.53)", "distance_to_the_next_valence_band_of_its_spin_eV": 0.01, "distance_to_the_valence_top_of_the_other_spin_eV": 0.24}, "structure": {"cell": {"a": 8.602, "c": 21.299}, "sites": [["Tl", "3a", 0, 0, 0], ["In", "3a", 0, 0, 0.2022], ["In", "3a", 0, 0, 0.7219], ["Np", "3a", 0, 0, 0.5156], ["I", "9b", -0.0111, 0.7121, 0.6087], ["I", "9b", 0.0606, 0.3432, 0.1025]], "relaxed_in": "r²SCAN+rVV10", "starting_structure": "a calculated one from the Alexandria database"}, "ground_state": {"method": "r²SCAN+rVV10", "program": "dft", "energy_above_hull_meV_per_atom": 69, "magnetic_order": "ferromagnetic", "kind_of_order_is_decided_in_this_method": false}, "notes_on_the_results": {"notes": ["Electrons, whose edge lies at the zone-boundary point k = (0, 0, 1.5): 160 mₑ in the ab plane and 93 along c, with a harmonic mean of 130. Their density-of-states mass, that of one band with both spins which would hold as many carriers as all their valleys do, is 18.2 mₑ. At the edge's own wavevector, the next band of its spin lies 0.07 eV higher. Among the states within 0.1 eV of the edge, that vertical distance falls to about 0.04 eV. The other spin's edge lies about 0.76 eV higher.", "HSE06 puts the conduction bottom at zone-boundary point k = (0.5, 0, 0.5), so the electrons' masses may differ from these.", "HSE06 puts the valence top at Γ, so the holes' masses may differ from these.", "The remaining notes are on the crystal's structure and ground state.", "The crystal's relaxation moved far from the starting structure.", "The magnetic order is undecided, since the lowest states are too close to rank with confidence. The spins lie 8.6 Å or more apart and hardly couple, so they would be paramagnetic at all but the lowest temperatures.", "The gap depends on the order: in r²SCAN+rVV10 and on the same k-points, another state, with opposed spins and no net moment, has a gap that is 0.08 eV wider."]}, "run_times": {"this_property": ["r²SCAN+rVV10 single point with band energies, 6 runs (10 atoms, 108 k-points, spin-polarised): from 1.8 min (bands at 2 k-points) to 8.5 min (bands at 320 k-points) on 16 vCPUs (Intel Xeon), summing to 24 min.", "BoltzTraP2, band interpolation and Boltzmann transport (10 atoms, 8 bands, 172 irreducible k-points): 5 s on 4 vCPUs (AMD EPYC).", "Together these used 6.3 vCPU-hours."]}}